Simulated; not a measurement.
{"formula": "TlAgMn2Br8", "space_group": "P-3", "property": "electric field gradients and quadrupole couplings", "method": {"name": "r²SCAN+U+rVV10 (U = 1.7 eV on Mn)", "program": "dft", "known_error": "In our tests on 74 crystals, none a known magnet or with a U, 83 quadrupole couplings lay typically 10% from the measured ones, but small ones can be far off, and in four salts with nearly degenerate d orbitals Fe's Mössbauer splittings were mostly 1.6 to 3 times too large."}, "notes": ["The gradients are for atoms at rest. Vzz is the tensor's principal value of largest size. A coupling is the size of eQVzz/h, for the isotope's tabulated quadrupole moment Q (Stone, IAEA, INDC(NDS)-0833, 2021). A site's number counts its element's sites in the structure's order.", "Spin–orbit coupling is left out, which can move the gradients at and beside Tl. In our tests it moved some heavy elements' by next to nothing, and Bi's in Bi₂Se₃ by over half.", "We haven't compared a gradient at Tl with measurement, so the known error doesn't cover it.", "The gradients are those of the magnetic state, whose order, uneven filling of the orbitals or slight distortion can give a site a gradient or an asymmetry that the structure's symmetry forbids. Where it makes a site's atoms differ, the largest is given. An NQR line leaves out the hyperfine field of that order, which would split it.", "The remaining notes are on the crystal's structure and ground state.", "r²SCAN+U+rVV10 can choose the wrong magnetic order, or give one to a crystal that really has none."], "caution": "Some of these results are doubtful; see the notes after them.", "structure": {"cell": {"a": 6.673, "c": 9.184}, "sites": [["Tl", "1a", 0, 0, 0], ["Ag", "1b", 0, 0, 0.5], ["Mn", "2d", "1/3", "2/3", 0.2591], ["Br", "2d", "1/3", "2/3", -0.006], ["Br", "6g", -0.0273, 0.3053, 0.3249]], "relaxed_in": "r²SCAN+U+rVV10 (U = 1.7 eV on Mn)", "starting_structure": "a calculated one from the Alexandria database"}, "values": {"sites": {"Tl": {"Vzz_1e21_V_per_m2": -1.47, "asymmetry": 0.0}, "Ag": {"Vzz_1e21_V_per_m2": -1.16, "asymmetry": 0.0}, "Mn": {"Vzz_1e21_V_per_m2": -0.22, "asymmetry": 0.0, "isotope": "55Mn", "quadrupole_coupling_size_MHz": 1.78, "highest_NQR_line_MHz": 0.533}, "Br1": {"Vzz_1e21_V_per_m2": 19.3, "asymmetry": 0.0, "Vzz_axis": "along c (towards a neighbouring Mn)", "isotope": "79Br", "quadrupole_coupling_size_MHz": 144, "highest_NQR_line_MHz": 72.0}, "Br2": {"Vzz_1e21_V_per_m2": 27.1, "asymmetry": 0.64, "Vzz_axis": "at 49° to its shortest bond (to Mn)", "isotope": "79Br", "quadrupole_coupling_size_MHz": 202, "highest_NQR_line_MHz": 108}}}, "ground_state": {"method": "r²SCAN+U+rVV10", "program": "dft", "energy_above_hull_meV_per_atom": 122, "magnetic_order": "ferrimagnetic"}, "notes_on_the_results": {"notes": ["By Löwdin's projections, Br1's p orbital along the axis of Vzz holds 1.73 electrons, and the two across it 1.87 each on average; Br2's p orbital along the axis of Vzz holds 1.68 electrons, and the two across it 1.88 each on average. These counts move charge from anions to cations, so they compare only between sites with like neighbours, and to about 0.03 electron. In our tests such counts followed large changes of a gradient, but not always those of about 10%.", "At Tl, Ag and Mn, a coarser mesh of k-points may change the gradient by up to a quarter, or by 0.04 × 10²¹ V/m² where it is small.", "The remaining notes are on the crystal's structure and ground state.", "The Mn ions lie on a symmetry axis and, by a rough count from the net moment, may have their d level partly filled, and no run started from a Jahn–Teller distortion that alternates from ion to ion. So r²SCAN+U+rVV10 could have missed a gap that needs such a distortion, or an order of the orbitals or charges.", "The electrons with a U may settle in several states, and this is the lowest that a search found in this cell.", "The crystal comes out as a metal with its U, which suits insulators: a U favours moments, and an order of charges or orbitals that would open a gap can be missed.", "Spin–orbit coupling takes the ground state's density of states at the Fermi level from 0.17 to 0.21 per eV per atom."]}, "run_times": {"this_property": ["r²SCAN+U+rVV10 single point with electric field gradients, 2 runs (12 atoms, spin-polarised): 53 s (288 k-points) and 88 s (648 k-points) on 16 vCPUs (Intel Xeon).", "r²SCAN+U+rVV10 single point (12 atoms, 288 k-points, spin-polarised): 29 s on 16 vCPUs (AMD EPYC).", "Together these used 45 vCPU-minutes."]}}